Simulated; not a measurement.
{"fragment": "Ru(cyclo[CH2CHCHCHCHCH])(CO)3", "formula": "RuC9H7O3", "face": "Ru(10-15)", "about": "Part of a network of reactions for the thermal atomic layer deposition of Ru on itself. The slab was cut from the crystal at rev-vdW-DF2's lattice (a = 2.711, c = 4.276 Å), and is 7.2 Å thick, with its lowest 50% of atoms held. It has narrow (0001) terraces, between steps of both close-packed sorts. In rev-vdW-DF2's tests of this slab with Cl, CO and an adatom, a finer k-mesh than the energies' moved an energy of adsorption by up to 0.01 eV (0.6%), a wider cell (where the site was the same) by 0.01 eV (0.6%), and more held layers by 0.13 eV (7.0%), where the percentages are of those energies' mean size.", "method": "Plane-wave PAW DFT. rev-vdW-DF2 made the structures and vibrations, from starts that learned potentials proposed, and r²SCAN+rVV10, optB88-vdW and RPBE are single points on those structures. optB88-vdW is close kin to rev-vdW-DF2, so their agreement shows little, and RPBE has no dispersion, so it binds large fragments too weakly. A star marks what is adsorbed. Each fragment is alone in its cell on a clean face, where a film that grows is crowded and rough. Energies are electronic, with no zero-point energy unless they say so. The slab is Ru100, with its lowest 50 atoms held, in a cell of 1.69 nm² by 25 Å, with a dipole correction. Its k-mesh is 2×2 shifted for structures and 2×2 shifted for energies, which are extrapolated from a Gaussian smearing of 0.2 eV. Each energy had a search for lower electronic states. rev-vdW-DF2's also tested for a magnet, and the other methods have spin only where it found one. Free molecules and solids were relaxed in rev-vdW-DF2 too, in cells and meshes of their own, and each method has one cutoff for them and the slab. Atoms count as bonded within 1.22 times the sum of their covalent radii plus 0.1 Å, and hollows of different stacking aren't told apart. Wavenumbers are with the slab held still, so by the reduced mass the stretch of a bond to one of its atoms is too low, by up to about half where that atom is much the lighter.", "search": "The learned potential PET-MAD relaxed 112 starts, which were made by docking it at random sites. It then tried 96 changes to the lowest. Another learned potential relaxed 144 more starts. DFT relaxed 4 of the proposed structures.", "known_errors": ["Against 9 binding energies of H, O and small molecules on Ru, Rh and Ir, derived from measurements, the mean absolute error was 0.33 eV (29% of the mean size) in rev-vdW-DF2, 0.49 (43%) in r²SCAN+rVV10, 0.33 (29%) in optB88-vdW and 0.29 (25%) in RPBE. In rev-vdW-DF2, all of them were too strong. RPBE's error is mostly that of NH₃ and two alkanes, which it binds too weakly or not at all. In rev-vdW-DF2, 7 differences between them of over 0.2 eV (0.61 on average) were 25% off, and 100% had the right sign. So rev-vdW-DF2 missed our pass mark (0.2 eV and 25%, with differences under 50% off and 85% right in sign). Trends between faces are barely tested. No measured case had a halogen, a precursor or a large ligand, or was on Mo or a compound.", "In all 26 whole reactions that were checked against tabulated enthalpies (of metal halides, carbonyls and RuO₄), all four methods put the way from the gaseous precursor to the film too far uphill, by a mean 1.6 to 1.9 eV a molecule (47% to 57% of the mean size). Their spread doesn't show this error, and how it's shared among the steps is unknown.", "A random 75 early fragments were searched again, about three times as hard and from another seed. In rev-vdW-DF2 that found a state over 0.1 eV lower (3% of a mean formation energy) in 6 of them, by at most 0.8 eV. The larger ones among them had had about 50 to 65 starts on PET-MAD, where later ones have 112."], "first_starts_that_became_something_else_on_PET-MAD": {"Ru(cyclo[CH2CHCHCHCHCH])(CO)2* + CO*": 35, "Ru(cyclo[CH2CHCHCHCHCH])(CO)* + 2 CO*": 3, "Ru(cyclo[C(O)CHCH2CHCHCHCH])(CO)2*": 2, "Ru([O][C]12[CH][CH2][CH][CH][CH]1[CH]2)(CO)2*": 1, "others": 9}, "formation_energy_eV": {"reaction": "Ru(solid) + 9 CH4(g) + 3 H2O(g) → Ru(cyclo[CH2CHCHCHCHCH])(CO)3* + 17.5 H2(g)", "rev-vdW-DF2": 7.4, "r²SCAN+rVV10": 8.33, "optB88-vdW": 7.32, "RPBE": 11.4, "range": "4.08 eV, 47% of their mean size (1.01 eV without RPBE)", "signs": "agree"}, "in_rev-vdW-DF2": {"bonded": "Ru to 5 Ru; C to 1 Ru (×5); C to 2 Ru (×2); O to 1 Ru (×2)", "bonds_to_the_slab_Å": {"Ru1–Ru(s)": [2.55, 2.71, 2.73, 2.98, 3.11], "C2–Ru(s)": [2.19], "C4–Ru(s)": [2.26], "C11–Ru(s)": [2.12], "C13–Ru(s)": [2.38, 2.39], "C15–Ru(s)": [1.95], "C17–Ru(s)": [2.05, 2.39], "O18–Ru(s)": [2.28], "C19–Ru(s)": [1.97], "O20–Ru(s)": [2.29]}, "own_bonds_Å": {"C2–C4": 1.47, "Ru1–C6": 2.22, "C4–C6": 1.48, "C6–C8": 1.52, "C8–C11": 1.52, "C2–C13": 1.44, "C11–C13": 1.46, "Ru1–C15": 2.19, "C15–O16": 1.19, "Ru1–C17": 2.04, "C17–O18": 1.23, "Ru1–C19": 2.1, "C19–O20": 1.23}, "bader_charge_e": -1.45, "bader_charges_e": {"Ru1": 0.51, "C2": -0.13, "C4": -0.12, "C6": -0.13, "C8": 0.05, "C11": -0.14, "C13": -0.17, "C15": 0.69, "O16": -1.08, "C17": 0.48, "O18": -1.09, "C19": 0.54, "O20": -1.1}, "work_function_eV": {"clean": 4.87, "with_it": 4.79}, "d_band_centre_of_the_bonded_atoms_when_clean_eV": -1.44, "largest_move_of_a_slab_atom_Å": 0.11, "wavenumbers_cm-1": "57 65 98 109 124 131 144 168 180 194 216 232 247 265 277 283 312 325 331 373 379 388 403 419 435 507 526 536 550 709 738 771 802 843 889 896 921 954 993 1058 1076 1117 1167 1206 1276 1297 1327 1334 1370 1421 1482 1515 1762 2836 2866 2974 2991 2999 3025 3030", "poses_and_their_eV_above_it_on_the_structures_mesh": [["Ru to 5 Ru; C to 1 Ru (×5); C to 2 Ru (×2); O to 1 Ru (×2)", 0.0], ["Ru to 5 Ru; C to 1 Ru (×3); C to 2 Ru (×2); O to 1 Ru (×2)", 0.15], ["Ru to 4 Ru; C to 1 Ru (×3); C to 2 Ru (×2); H to 1 Ru; O to 2 Ru", 0.17]], "structure_Å": "Ru1 0.00 0.00 0.86; C2 -1.29 -4.20 1.82; H3 -0.84 -5.07 2.31; C4 -0.41 -3.06 1.52; H5 0.66 -3.31 1.55; C6 -0.72 -1.72 2.07; H7 0.04 -1.42 2.81; C8 -2.11 -1.60 2.68; H9 -2.49 -0.57 2.69; H10 -2.00 -1.87 3.76; C11 -3.14 -2.55 2.10; H12 -4.15 -2.43 2.53; C13 -2.70 -3.94 1.99; H14 -3.35 -4.74 2.36; C15 0.64 1.94 1.64; O16 0.45 1.90 2.81; C17 -1.86 0.83 0.73; O18 -2.61 1.58 1.36; C19 1.85 -0.92 1.20; O20 2.43 -1.85 1.77; Ru(s) -0.82 1.65 -1.48; Ru(s) 0.48 -0.76 -1.53; Ru(s) -2.13 -0.61 -0.71; Ru(s) 1.19 2.72 -0.07; Ru(s) 2.52 0.37 -0.12; Ru(s) -2.09 -5.18 0.04; Ru(s) -0.85 -3.00 -0.69; Ru(s) -3.46 -2.82 0.02; Ru(s) -3.48 1.80 -0.73; Ru(s) 3.76 -2.03 -0.09"}, "notes_on_the_results": {"doubts": ["It has a ring that lies on the slab, and holds its Ru by only one carbon, so it's well on the way to splitting."]}, "run_times": ["a search for a fragment's poses with the learned potential PET-MAD (120 atoms): 1,455 s on 16 vCPUs (AMD EPYC).", "relaxations with a learned potential, and not DFT (120 atoms): 55 s on one shared H100.", "rev-vdW-DF2 relaxation of a slab, 5 runs (100 to 120 atoms): 60 to 980 s each on 16 vCPUs (AMD EPYC, Intel Xeon).", "rev-vdW-DF2 single point on a slab, with a search for lower electronic states, 3 runs (100 to 120 atoms): 44 to 890 s each on 16 vCPUs (AMD EPYC).", "r²SCAN+rVV10 single point on a slab, with a search for lower electronic states, 2 runs (100 to 120 atoms): 226 to 1,446 s each on 16 vCPUs (AMD EPYC, Intel Xeon).", "optB88-vdW single point on a slab, with a search for lower electronic states, 2 runs (100 to 120 atoms): 54 to 104 s each on 16 vCPUs (AMD EPYC, Intel Xeon).", "RPBE single point on a slab, with a search for lower electronic states, 2 runs (100 to 120 atoms): 59 to 67 s each on 16 vCPUs (AMD EPYC, Intel Xeon).", "rev-vdW-DF2 force constants of an adsorbate by finite differences in the DFT code, 4 runs (120 atoms): 976 to 3,184 s each on 16 vCPUs (AMD EPYC, Intel Xeon)."]}